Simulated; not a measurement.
{"reaction": "W(CO)5(py) → W(CO)5 + pyridine", "what": "Loss of py from pentacarbonyl(pyridine)tungsten as a neutral molecule, in the gas", "ligands": {"CO": "carbonyl", "py": "pyridine"}, "about": "Each species is calculated as one uncharged molecule in vacuum, in its lowest form found, whatever its form in a real solid, liquid or vapour. Molecules are chosen to fill series, and some have never been made.", "series": ["Loss of py from M(CO)5(py) as a neutral molecule, in the gas", "Loss of L from W(CO)5L as a neutral molecule, in the gas"], "method": {"program": "The DFT code, in Gaussian basis sets, with all electrons and scalar relativity (X2C).", "structures": "Shapes, conformers and spins were searched with the learned potential OrbMol-v2. The lowest few of each spin were then relaxed in PBE0-D3(BJ), which also gave the harmonic vibrations. That used x2c-TZVPPall on C and H, and the energies' basis on other atoms.", "energies": "Single points on those structures, each with a search for lower electronic states, in x2c-TZVPPall (quadruple zeta from K on) with added diffuse functions, and with no counterpoise correction. Open shells are unrestricted, and so is a singlet where that lowers it. Each species has the spin that is lowest in ωB97M-V, which is the main method. ωB97M(2) is a double hybrid. Its second-order term can fail badly for a partly filled d shell, above all in the first row.", "CCSD(T)": "On restricted Hartree–Fock orbitals, in x2c-TZVPPall, plus MP2's change on going to x2c-QZVPPall with added diffuse functions. Hf to Hg instead have cc-pwCVTZ-PP and cc-pwCVQZ-PP, with core potentials. The valence is correlated, with any shells just under it, and the rest is frozen. It isn't extrapolated to a complete basis.", "thermal_terms": "An ideal gas at 1 bar, of rigid rotors with PBE0-D3(BJ)'s unscaled harmonic vibrations. The entropy of modes under about 100 cm⁻¹ is damped by Grimme's formula. Only one conformer counts, so entropies and free energies of floppy molecules are rough. All the methods share these terms, and the spin–orbit shift.", "charges_and_bond_orders": "Intrinsic charges and spin populations come from the DFT code's own form of intrinsic atomic orbitals, and bond orders are Wiberg–Mayer indices in similar orbitals.", "spin_orbit_coupling": "Its shift is that of self-consistent two-component PBE0, in a triple-zeta basis with spin–orbit core potentials on heavy atoms. A light degenerate radical has its first-order lowering instead, and a free F, Cl or Br atom has its hydride's shift plus that lowering (an atom's from the DFT code's built-in PBE atom)."}, "check_against_measurements": "On 25 measured binding enthalpies of neutral ligands (mostly CO on transition metals, and amines and ethers on group 13), ωB97M-V is off by a mean of 13 kJ/mol (12%), and misses the marks that were set beforehand. Its changes between like molecules are 52% off, and 23 of the 27 clear ones have the right sign. The other methods' mean errors are PBE0-D3(BJ) 14% (a miss), r²SCAN-D4 17% (a miss), ωB97M(2) 27% (a miss), CCSD(T) 9.9% on 18. CCSD(T)'s leaves out 2 cases with a free Cu atom or opposed spins, withheld by a rule made after this check showed that such values can be far off.", "check_of_the_search": "Of 139 random reactions that were searched again, with 2.5 times the effort and other random starts, 0 of 263 species and 2 of 32 saddles came out over 4 kJ/mol lower. The largest fall in a barrier was 41 kJ/mol (13%). The reaction enthalpies moved by a mean of 0.1 kJ/mol (0.04%). That leaves out 1 whose repeat hadn't ended.", "products_less_reactants": {"enthalpy_at_298_K_kJ_per_mol": {"ωB97M-V": 153.7, "PBE0-D3(BJ)": 158.4, "r²SCAN-D4": 159.7, "ωB97M(2)": 168.8, "CCSD(T)": 162.9}, "agreement": "The 5 values agree on its sign. They span 15 kJ/mol, or 10% of ωB97M-V's.", "its_parts_kJ_per_mol": {"ωB97M-V electronic energy": 161.6, "spin–orbit shift": -1.0, "PBE0-D3(BJ) zero-point energy": -5.6, "heating to 298 K": -1.2}, "PBE0-D3(BJ)_entropy_at_298_K_J_per_mol_K": 170, "ωB97M-V_Gibbs_energy_at_1_bar_kJ_per_mol": {"298 K": 103, "500 K": 66, "700 K": 29}, "D3(BJ)_dispersion's_part_of_PBE0's_value_kJ_per_mol": 22.6}, "the_broken_bond_in_PBE0-D3(BJ)": {"ligand": "py", "distances_Å": {"W–N": 2.276}, "bond_order": 0.34, "relaxed_force_constant_N_per_m": 130, "ligand's_intrinsic_charge_e": 0.19, "ligand's_Bader_charge_e": 0.06, "electronic_energy_to_part_the_unrelaxed_fragments_kJ_per_mol": 171, "their_relaxation_afterwards_kJ_per_mol": {"the rest": -3, "the ligand": -1}}, "ceilings_on_the_rate": {"method": "A rough ceiling, as no path was searched: the equilibrium constant, times the rate at which the two products would rejoin if every collision of hard spheres 5 Å across did so, and at most kT/h. A barrier to rejoining, a change of spin or the need to line up makes the real rate lower, perhaps by powers of ten. It's the forward rate alone, in the high-pressure limit, so a small molecule at a reactor's pressure can be far slower, and a surface far faster. The rates aren't checked against measurements, and an error of 10 kJ/mol changes one 8-fold at 300 °C. The methods share their entropies, whose error can be tenfold too, and isn't in the spread.", "200 °C": {"log10_of_the_rate_per_s": {"ωB97M-V": 1.8, "PBE0-D3(BJ)": 1.3, "r²SCAN-D4": 1.2, "ωB97M(2)": 0.2, "CCSD(T)": 0.8}, "spread_across_methods_in_powers_of_ten": 1.7, "in_ωB97M-V": {"set_by": "the products' parting", "ΔH_kJ_per_mol": 151, "log10_of_the_prefactor_of_exp(−ΔH/RT)_per_s": 18.5}}, "300 °C": {"log10_of_the_rate_per_s": {"ωB97M-V": 4.8, "PBE0-D3(BJ)": 4.4, "r²SCAN-D4": 4.3, "ωB97M(2)": 3.5, "CCSD(T)": 4.0}, "spread_across_methods_in_powers_of_ten": 1.4, "in_ωB97M-V": {"set_by": "the products' parting", "ΔH_kJ_per_mol": 150, "log10_of_the_prefactor_of_exp(−ΔH/RT)_per_s": 18.5}}, "400 °C": {"log10_of_the_rate_per_s": {"ωB97M-V": 6.9, "PBE0-D3(BJ)": 6.6, "r²SCAN-D4": 6.5, "ωB97M(2)": 5.8, "CCSD(T)": 6.2}, "spread_across_methods_in_powers_of_ten": 1.2, "in_ωB97M-V": {"set_by": "the products' parting", "ΔH_kJ_per_mol": 148, "log10_of_the_prefactor_of_exp(−ΔH/RT)_per_s": 18.4}}}, "species": [{"species": "W(CO)5(py)", "name": "pentacarbonyl(pyridine)tungsten", "formula": "C10H5NO5W", "spin": "singlet", "spins_tried": ["singlet", "triplet", "quintet"], "starts_relaxed": {"by the learned potential": 38, "by DFT, until clearly higher": 4}, "in_PBE0-D3(BJ)": {"bonds_to_the_centre": [{"ligand": "CO", "count": 1, "distances_Å": {"W–C": 1.978}, "bond_order": 1.06, "relaxed_force_constant_N_per_m": 327, "ligand's_intrinsic_charge_e": -0.1}, {"ligand": "CO", "count": 4, "distances_Å": {"W–C": 2.036}, "bond_order": 0.86, "relaxed_force_constant_N_per_m": 244, "ligand's_intrinsic_charge_e": -0.08}, {"ligand": "py", "count": 1, "distances_Å": {"W–N": 2.276}, "bond_order": 0.34, "relaxed_force_constant_N_per_m": 130, "ligand's_intrinsic_charge_e": 0.19}], "angles_degrees": {"C–W–C": [89, 90, 178], "C–W–N": [91, 180]}, "centre's_charge_e": {"intrinsic": 0.24, "Bader": 1.56}, "dipole_moment_D": 7.98, "highest_filled_level_eV": -6.08, "orbital_gap_eV": 3.92, "zero_point_energy_kJ_per_mol": 349.5, "entropy_at_298_K_J_per_mol_K": 555, "strongest_harmonic_infrared_bands_[cm⁻¹,km/mol]": [[396, 118], [608, 82], [632, 61], [2043, 5853], [2171, 198]], "atoms_Å": "W 0.000 0.000 0.000; C 1.793 0.184 -0.815; O 2.834 0.292 -1.289; C -0.691 -0.694 -1.785; O -1.038 -1.082 -2.802; C 0.771 0.702 1.748; O 1.241 1.102 2.710; C 0.494 -1.896 0.554; O 0.808 -2.955 0.844; C -0.416 1.903 -0.589; O -0.610 2.976 -0.935; C -2.581 0.757 1.704; C -3.827 0.667 2.291; C -4.587 -0.472 2.087; C -4.059 -1.479 1.296; C -2.804 -1.311 0.745; N -2.062 -0.212 0.938; H -1.963 1.634 1.844; H -4.187 1.486 2.899; H -5.568 -0.573 2.533; H -4.606 -2.391 1.102; H -2.363 -2.078 0.124"}}, {"species": "W(CO)5", "name": "pentacarbonyltungsten", "formula": "C5O5W", "spin": "singlet", "spins_tried": ["singlet", "triplet", "quintet"], "starts_relaxed": {"by the learned potential": 42, "by DFT, until clearly higher": 4}, "in_PBE0-D3(BJ)": {"bonds_to_the_centre": [{"ligand": "CO", "count": 4, "distances_Å": {"W–C": 2.04}, "bond_order": 0.85, "relaxed_force_constant_N_per_m": 238, "ligand's_intrinsic_charge_e": -0.05}, {"ligand": "CO", "count": 1, "distances_Å": {"W–C": 1.928}, "bond_order": 1.28, "relaxed_force_constant_N_per_m": 385, "ligand's_intrinsic_charge_e": -0.04}], "angles_degrees": {"C–W–C": [89, 90, 178, 179]}, "centre's_charge_e": {"intrinsic": 0.23, "Bader": 1.46}, "dipole_moment_D": 2.82, "highest_filled_level_eV": -6.98, "orbital_gap_eV": 3.47, "zero_point_energy_kJ_per_mol": 109.6, "entropy_at_298_K_J_per_mol_K": 443, "strongest_harmonic_infrared_bands_[cm⁻¹,km/mol]": [[397, 120], [589, 36], [621, 58], [2041, 1027], [2072, 4832]], "atoms_Å": "W 0.000 0.000 0.000; C 0.939 -1.096 -1.442; O 1.513 -1.698 -2.220; C -0.891 1.103 1.466; O -1.339 1.726 2.309; C 1.702 0.277 0.862; O 2.717 0.443 1.375; C -0.261 -1.689 1.114; O -0.358 -2.623 1.759; C 0.305 1.697 -1.091; O 0.524 2.650 -1.675"}}, {"species": "pyridine", "name": "pyridine", "formula": "C5H5N", "smiles": "c1ccncc1", "spin": "singlet"}], "run_times": ["search over shapes, conformers and spins, with the learned potential OrbMol-v2, 3 runs (11 to 22 atoms): 12 to 216 s each on 4 vCPUs (AMD EPYC).", "PBE0-D3(BJ) relaxations and vibrations, in the DFT code (22 atoms): 1,594 s on 16 vCPUs (AMD EPYC).", "single points in four functionals, with PBE0's charges and bond orders, in the DFT code (22 atoms): 248 s on 16 vCPUs (AMD EPYC).", "PBE0-D3(BJ) relaxations and vibrations, in the DFT code (11 atoms): 1,379 s on 8 vCPUs (AMD EPYC).", "single points in four functionals, with PBE0's charges and bond orders, in the DFT code (11 atoms): 186 s on 8 vCPUs (AMD EPYC).", "PBE0-D3(BJ) relaxations and vibrations, in the DFT code (11 atoms): 23 s on 4 vCPUs (AMD EPYC).", "single points in four functionals, with PBE0's charges and bond orders, in the DFT code (11 atoms): 44 s on 4 vCPUs (AMD EPYC).", "PBE0 single points without and with spin–orbit coupling, in the DFT code, 2 runs (11 to 22 atoms): 8 to 59 s each on 8 vCPUs (AMD EPYC).", "CCSD(T) in a triple-zeta basis, and MP2 in a quadruple-zeta one, in the DFT code (22 atoms): 92 s on one H200.", "CCSD(T) in a triple-zeta basis, and MP2 in a quadruple-zeta one, in the DFT code, 2 runs (11 atoms): 17 to 418 s each on 16 vCPUs (AMD EPYC).", "PBE0 single points without and with spin–orbit coupling, in the DFT code (11 atoms): 5 s on 4 vCPUs (AMD EPYC).", "PBE0-D3(BJ) single points of the two unrelaxed fragments, in the DFT code (11 atoms): 22 s on 8 vCPUs (AMD EPYC)."]}